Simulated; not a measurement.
{"formula": "ZrPt6Zn", "space_group": "P4/mmm", "property": "optical response and colour of a metal", "method": {"name": "r²SCAN", "program": "dft", "known_error": "In our tests on 21 metals, its reflectance near 633 nm missed the measured one by 4 percentage points in the median, but by 19 to 28 in copper, TiN and AuAl₂, and in an earlier test by 38 in VN."}, "notes": ["The spectrum is that of independent particles, without local fields or spin–orbit coupling. The free electrons' damping isn't calculated, but taken as 0.1 eV. The transitions between bands are smeared by 0.1 eV, and their lifetimes, which would smooth peaks and dips, are left out.", "A reflectance is a flat surface's at normal incidence, and the colour is that of its mirror reflection in daylight. They and ε are means over polarisations. The film is free-standing and has that mean ε, and the sunlight is AM1.5G. The sphere is far smaller than the wavelength, and a value for a range is a mean over photon energy. The dip is the lowest clear local minimum from 390 to 750 nm, and its place is only rough.", "The lowest plasmon is taken as the first energy at which ε₁ rises through zero with an ε₂ under 2, or under 5 if that zero is sharp. The strongest peak of energy loss can lie far higher. Over 8 eV ε₁ often grazes zero, so the plasmon can be many eV wide, and another zero could have counted. Its energy hasn't been tested against measurement."], "structure": {"cell": {"a": 3.983, "c": 7.825}, "sites": [["Zr", "1a", 0, 0, 0], ["Pt", "1c", 0.5, 0.5, 0], ["Pt", "1d", 0.5, 0.5, 0.5], ["Pt", "4i", 0, 0.5, 0.2558], ["Zn", "1b", 0, 0, 0.5]], "relaxed_in": "r²SCAN", "starting_structure": "a calculated one from the Alexandria database"}, "values": {"unscreened_plasma_energy_of_free_electrons_eV": 4.5, "least_unscreened_plasma_energy_over_polarisations_eV": 4.21, "polarisation_of_plasmon_and_onset": "none, as they are those of the mean ε", "lowest_plasmon_eV": 21.65, "interband_onset_eV": null, "reflectance_percent": {"450 nm": 64, "550 nm": 57, "633 nm": 57, "650 nm": 57}, "permittivity_at_633_nm": {"ε1": 9.2, "ε2": 31}, "dip_in_reflectance": {"wavelength_nm": 700, "reflectance_percent": 55}, "interband_ε2": {"0.5 eV": 20, "0.75 eV": 29, "1 eV": 31, "1.25 eV": 37, "1.5 eV": 33, "2 eV": 31, "3 eV": 23, "5 eV": 9.3}, "colour_CIELAB": {"L*": 80, "a*": 3, "b*": -5, "C*": 5}, "sunlight_absorbed_by_an_opaque_piece_percent": 41, "daylight_through_a_10_nm_film_percent": 14, "width_of_hyperbolic_range_eV": 0.0, "absorption_of_a_small_sphere_in_water_um2_per_um3": {"400 to 700 nm": 8.6, "700 to 1350 nm": 3.7}, "mean_interband_ε2_from_800_to_2500_nm": 31}, "ground_state": {"method": "r²SCAN", "program": "dft", "energy_above_hull_meV_per_atom": 0, "magnetic_order": "none"}, "notes_on_the_results": {"notes": ["The free electrons' plasma energy is 4.50 eV (4.6 across c and 4.2 along c). The mean ε₁ first rises through zero at 0.69 eV, but with an ε₂ of 33 that is too damped to count as a plasmon. The lowest zero that is sharp, or has little loss, is the plasmon at 21.65 eV.", "Up to 8 eV, the mean ε₂ of the transitions between bands has local peaks of 37 at 1.3 eV and 33 at 2.6 eV. It is already over 1 at 0.3 eV, the lowest energy that is looked at, so no onset is given. A clear window, in which it stays under 1 just above the plasmon, is looked for only where the plasmon lies under 5 eV.", "The absorption of a small sphere of it in water has no strong, clear peak between 0.5 and 5 eV, but rises to 58 μm² per μm³ by 5 eV. The sphere's plasmon needs ε₁ near −3.5 and a small ε₂.", "From 7.74 eV to 8 eV, the highest that is looked at, ε₁ is negative for one polarisation and positive for another, and that is the widest of several such stretches. But to count as hyperbolic it has to be larger in size than ε₂ in both, and no such range is 0.05 eV wide. Within that stretch it comes nearest at 7.92 eV, where ε is 0.51 + 5.0i across c and −0.58 + 5.6i along c."]}, "run_times": {"this_property": ["r²SCAN single point with independent-particle optics (8 atoms, 486 k-points, 140 bands, k·p interpolation between the k-points): 84 s on 4 vCPUs (AMD EPYC)."]}}